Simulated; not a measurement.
{"formula": "Cs3Nb2Se11", "space_group": "P2_1/c", "property": "Bader charges", "method": {"name": "r²SCAN+rVV10, with Bader's analysis of the density", "program": "our DFT code", "known_error": "In our tests on over 100 crystals, our DFT code's and VASP's mean charges of an element differed by 0.01 e in the median, and by about 0.3 e at most, in perchlorates, where our DFT code's match a calculation with all the electrons."}, "notes": ["Sites are numbered by element in the order of the structure's list, and are given only where an element's atoms differ by 0.05 e or more.", "A Bader charge is not an oxidation state: in a salt it's usually smaller, and in an alloy it also counts how the atoms share the space.", "Our own script averages the atoms' charges, and gives any maximum of the density on a bond between two like atoms of a non-metal or metalloid to those atoms.", "The remaining notes are on the crystal's structure and ground state.", "The gap in r²SCAN+rVV10 is typically 20 to 30% too narrow, by our tests."], "values": {"mean_charges_e": {"Cs": 0.82, "Nb": 1.72, "Se": -0.54}, "charges_of_unlike_sites_e": {"Se1": -0.52, "Se2": -0.39, "Se3": -0.46, "Se4": -0.52, "Se5": -0.86, "Se6": -0.52, "Se7": -0.82, "Se8": -0.45, "Se9": -0.46, "Se10": -0.5, "Se11": -0.41}, "mean_basin_volumes_Å3": {"Cs": 38.9, "Nb": 13.4, "Se": 34.2}}, "structure": {"cell": {"a": 12.544, "b": 8.485, "c": 20.364, "beta": 104.86}, "sites": [["Cs", "4e", 0.0074, 0.1684, 0.3388], ["Cs", "4e", 0.2359, 0.1897, 0.1211], ["Cs", "4e", 0.4543, 0.1417, 0.3576], ["Nb", "4e", 0.1993, 0.7375, 0.9959], ["Nb", "4e", 0.2861, 0.6309, 0.3411], ["Se", "4e", 0.0023, 0.1359, 0.5137], ["Se", "4e", 0.0724, 0.5124, 0.4566], ["Se", "4e", 0.1005, 0.7415, 0.846], ["Se", "4e", 0.2041, 0.6159, 0.7786], ["Se", "4e", 0.2228, 0.0849, 0.7689], ["Se", "4e", 0.2522, 0.0488, 0.4745], ["Se", "4e", 0.261, 0.7317, 0.6144], ["Se", "4e", 0.2606, 0.0116, 0.9539], ["Se", "4e", 0.377, 0.6534, 0.9617], ["Se", "4e", 0.4675, 0.7073, 0.3099], ["Se", "4e", 0.4861, 0.5547, 0.409]], "relaxed_in": "r²SCAN+rVV10", "starting_structure": "a measured one from the Crystallography Open Database"}, "ground_state": {"method": "r²SCAN+rVV10", "program": "our DFT code", "energy_above_hull_meV_per_atom": 0, "magnetic_order": "none"}, "run_times": {"this_property": ["Our DFT code, r²SCAN+rVV10 single point with Bader charges (64 atoms, 18 k-points): 4.1 min on 16 vCPUs (Intel Xeon)."]}}